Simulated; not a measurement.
{"formula": "Y3NbO7", "space_group": "P-1", "property": "Seebeck coefficient against doping and temperature", "of": {"carriers": "electrons"}, "method": {"name": "Boltzmann equation at a constant relaxation time, on r²SCAN's bands with spin–orbit coupling", "program": "The DFT code and BoltzTraP2 26.3.1"}, "notes": ["BoltzTraP2 interpolated the bands from 272 k-points that symmetry leaves distinct, and misses further points near the edges by about 1 meV.", "Each mass is that of one parabolic band with as many electrons and the same conductivity or Seebeck coefficient.", "While one sign of carrier conducts, the coefficient depends on how the relaxation time changes with energy, and not on its length. The second set of values has scattering in proportion to the density of states, which in doped crystals missed measurements by more, nearly always falling short, and sometimes had the wrong sign.", "Doping only moves the Fermi level in the static crystal's bands, which is crude at 10²¹ per cm³. Phonon drag and polarons are left out, and whether the crystal can be so doped or so heated isn't calculated.", "The remaining notes are on the crystal's structure and ground state.", "In a wide-gap oxide of Ti, V, Nb, Ta, Mo or W, the gap in r²SCAN is typically 0 to 15% below the measured edge of absorption, by our tests."], "caution": "Some of these results are doubtful; see the notes after them.", "structure": {"cell": {"a": 6.328, "b": 6.446, "c": 7.542, "alpha": 73.21, "beta": 89.73, "gamma": 82.41}, "sites": [["Y", "2i", 0.2639, 0.4577, 0.3912], ["Y", "2i", 0.2634, 0.4631, 0.8838], ["Y", "2i", 0.4546, 0.993, 0.2499], ["Nb", "1a", 0, 0, 0], ["Nb", "1b", 0, 0, 0.5], ["O", "2i", 0.0745, 0.6672, 0.6053], ["O", "2i", 0.0785, 0.6774, 0.0528], ["O", "2i", 0.0877, 0.9574, 0.2617], ["O", "2i", 0.2904, 0.0683, 0.5174], ["O", "2i", 0.2914, 0.0711, 0.9494], ["O", "2i", 0.4427, 0.3476, 0.1649], ["O", "2i", 0.4602, 0.3608, 0.6594]], "relaxed_in": "r²SCAN", "starting_structure": "a guess, made by putting other elements into another crystal's structure, and relaxing or resizing it with learned potentials"}, "values": {"net_doping_per_cm3": [1e+18, 1e+19, 1e+20, 1e+21], "seebeck_coefficient_microvolt_per_K": {"300 K": [-648, -449, -252, -78], "600 K": [-720, -522, -324, -139], "900 K": [-763, -564, -367, -174]}, "seebeck_coefficient_with_scattering_by_density_of_states_microvolt_per_K": {"300 K": [-622, -424, -230, -51], "600 K": [-688, -490, -292, -104], "900 K": [-729, -530, -332, -141]}, "seebeck_coefficient_by_axis_microvolt_per_K": {"best conducting": {"300 K": [-653, -455, -258, -86], "600 K": [-730, -532, -334, -149], "900 K": [-772, -574, -376, -182]}, "second": {"300 K": [-634, -435, -237, -46], "600 K": [-682, -483, -284, -81], "900 K": [-710, -511, -312, -111]}, "third": {"300 K": [-623, -427, -247, -228], "600 K": [-878, -680, -486, -287], "900 K": [-883, -684, -484, -269]}}, "conductivity_over_relaxation_time_1e18_per_ohm_m_s": {"300 K": [0.013, 0.13, 1.3, 12], "600 K": [0.012, 0.12, 1.2, 11], "900 K": [0.011, 0.11, 1.1, 9.9]}, "conductivity_over_relaxation_time_by_axis_1e18_per_ohm_m_s": {"best conducting": {"300 K": [0.028, 0.28, 2.8, 27], "600 K": [0.027, 0.27, 2.7, 26], "900 K": [0.026, 0.26, 2.5, 25]}, "second": {"300 K": [0.011, 0.11, 1.1, 7.8], "600 K": [0.0081, 0.081, 0.79, 5.8], "900 K": [0.0058, 0.058, 0.57, 4.3]}, "third": {"300 K": [0.00019, 0.0018, 0.016, 0.19], "600 K": [0.00032, 0.0032, 0.034, 0.52], "900 K": [0.00058, 0.0058, 0.059, 0.75]}}, "fermi_level_above_the_conduction_band_bottom_eV": {"300 K": [-0.14, -0.08, -0.01, 0.1], "600 K": [-0.32, -0.2, -0.08, 0.08], "900 K": [-0.52, -0.35, -0.16, 0.04]}, "conductivity_mass_in_electron_masses": {"300 K": [2.1, 2.1, 2.2, 2.4], "600 K": [2.4, 2.4, 2.4, 2.6], "900 K": [2.6, 2.6, 2.7, 2.8]}, "seebeck_mass_in_electron_masses": {"300 K": [3.3, 3.3, 3.2, 2.7], "600 K": [2.9, 2.9, 2.9, 2.7], "900 K": [2.7, 2.7, 2.7, 2.5]}, "highest_power_factor_over_relaxation_time_1e10_W_per_m_K2_s": {"300 K": 9.9, "600 K": 21, "900 K": 30}, "doping_at_that_power_factor_per_cm3": {"300 K": 3e+20, "600 K": 7e+20, "900 K": 1e+21}, "seebeck_coefficient_at_that_power_factor_microvolt_per_K": {"300 K": -166, "600 K": -161, "900 K": -174}, "gap_of_these_bands_eV": 3.4}, "ground_state": {"method": "r²SCAN", "program": "dft", "energy_above_hull_meV_per_atom": 7, "magnetic_order": "none"}, "notes_on_the_results": {"notes": ["The bands have a gap of 3.40 eV, against a gap of 3.41 eV without spin–orbit coupling.", "Within 0.3 eV of their bottom, the conduction bands have minima at the zone-boundary point k = (0.5, 0, 0) (one valley) and at Γ (one valley, 0.18 eV higher). Here k is in the reciprocal axes of the conventional cell. Valleys with a barrier of under 15 meV between them count as one.", "The values without an axis are for grains of all orientations side by side. In so low a symmetry the axes are the conductivity's principal ones, which are found anew at each doping and temperature. It can conduct under 5% as well along the third as it does at best, so the coefficient there is of little use.", "The highest power factor is sought among the dopings of 10¹⁷ to 10²¹ per cm³ that give the coefficient the carriers' own sign, and leave the Fermi level within 0.5 eV of the gap. At 900 K it is still rising at one of those limits."], "on_the_method": {"known_error": "In our only tests with gaps over 1 eV in r²SCAN, on three oxides and TiCoSb, whose gaps reach 2.2 eV, it fell short of all 14 measured coefficients, typically by a third."}}, "run_times": {"this_property": ["r²SCAN+SOC single point with band energies, 3 runs (22 atoms, 36 k-points): from 52 s (bands at 113 k-points) to 61 s (bands at 74 k-points) on 16 vCPUs (AMD EPYC), summing to 2.8 min.", "BoltzTraP2, band interpolation and Boltzmann transport (22 atoms, 21 bands, 272 irreducible k-points): 5 s on 4 vCPUs (Intel Xeon).", "BoltzTraP2, band interpolation and search for valleys (22 atoms, 21 bands, 272 irreducible k-points): 2 s on 4 vCPUs (Intel Xeon).", "Together these used 45 vCPU-minutes."]}}